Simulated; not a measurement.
{"formula": "Pd0.25Ni0.75Te2", "space_group": "P-3m1", "property": "random alloy", "of": {"alloy": "Pd1-xNixTe2", "x": 0.75}, "method": {"name": "r²SCAN+rVV10 on a special quasirandom cell of 60 atoms, at 0 K and without the entropy of mixing", "program": "The DFT code, and icet 4.0 for the arrangement", "known_error": "We have no test on such alloys, and in our tests on eight alloys of two metals, the mixing energy missed the measured or fitted one by 17 meV per atom on average, and by 48 in Cu–Au."}, "notes": ["Neither end member was found to have moments, and the cell was calculated without spin.", "The distances are means over each shared site's 6 nearest atoms."], "values": {"mixing_energy_meV_per_atom": 4.6, "interaction_parameter_eV_per_shared_site": 0.074, "formation_energy_eV_per_atom": -0.266, "density_g_per_cm3": 7.79, "volume_Å3_per_atom": 23.14, "volume_above_vegards_law_percent": 0.3, "mean_nearest_neighbour_distances_Å": {"Pd–Te": 2.69, "Ni–Te": 2.58}}, "structure": {"cell": {"a": 3.901, "c": 5.267}, "sites": [[{"Pd": 0.25, "Ni": 0.75}, "1a", 0, 0, 0], ["Te", "2d", "1/3", "2/3", 0.2503]], "relaxed_in": "r²SCAN+rVV10", "starting_structure": "one between the relaxed PdTe2 and NiTe2, both begun in the structure of PdTe2, which is a measured one from the Crystallography Open Database"}, "ground_state": {"method": "r²SCAN+rVV10", "program": "dft", "energy_above_hull_meV_per_atom": 5}, "notes_on_the_results": {"notes": ["The mixing energy takes the end members on the cell's own k-points, and would be 4.3 meV per atom with them on their usual meshes. In our tests on small cells of metals, the k-points left errors of up to 4 meV per atom in the mixing energy.", "The structure is the supercell's average, in PdTe2's symmetry, and the atoms lie up to 0.15 Å from its sites. A learned potential took the relaxation's first steps, and DFT finished it.", "The formation energy is relative to ferromagnetic fcc Ni, fcc Pd (ferromagnetic in r²SCAN+rVV10, unlike the real metal; the moments lower that metal by about 10 meV per Pd atom) and trigonal Te."]}, "run_times": {"this_property": ["r²SCAN+rVV10 single point, 8 runs: from 5 s (3 atoms, 525 k-points, light settings) to 8 s (6 atoms, 243 k-points, spin-polarised, light settings) on 4 vCPUs (AMD EPYC), summing to 52 s.", "r²SCAN+rVV10 single point, 2 runs (6 atoms, 288 k-points, spin-polarised, light settings): 8 to 9 s each on 16 vCPUs (AMD EPYC).", "r²SCAN+rVV10 relaxation (3 atoms, 486 k-points, 6 steps): 8 s on 4 vCPUs (AMD EPYC).", "r²SCAN+rVV10 relaxation (3 atoms, 3,328 k-points, 5 steps): 14 s on 16 vCPUs (AMD EPYC).", "r²SCAN+rVV10 single point with band energies (3 atoms, 800 k-points, bands at 359 k-points): 10 s on 4 vCPUs (AMD EPYC).", "r²SCAN+rVV10 single point with density of states (3 atoms, 2,112 k-points): 12 s on 4 vCPUs (AMD EPYC).", "r²SCAN+rVV10+SOC single point with density of states (3 atoms, 2,112 k-points): 15 s on 16 vCPUs (AMD EPYC).", "The learned potential PET-OMat, first guess at the structure, which DFT may not use (3 atoms): 6 s on 4 vCPUs (AMD EPYC).", "r²SCAN+rVV10 single point, 7 runs: from 4 s (3 atoms, 144 k-points, spin-polarised) to 9 s (3 atoms, 486 k-points, spin-polarised, light settings) on 4 vCPUs (Intel Xeon), summing to 43 s.", "r²SCAN+rVV10 single point, 5 runs: from 6 s (6 atoms, 288 k-points, spin-polarised, light settings) to 7.3 min (60 atoms, 80 k-points) on 16 vCPUs, summing to 8.6 min.", "r²SCAN+rVV10 relaxation (3 atoms, 700 k-points, 6 steps): 7 s on 4 vCPUs (Intel Xeon).", "r²SCAN+rVV10 relaxation, 4 runs: from 18 s (3 atoms, 3,757 k-points, 6 steps) to 3.7 min (60 atoms, 36 k-points, 5 steps) on 16 vCPUs (Intel Xeon), summing to 5.1 min.", "r²SCAN+rVV10 single point with band energies (3 atoms, 800 k-points, bands at 406 k-points): 10 s on 4 vCPUs (Intel Xeon).", "The learned potential PET-MAD, relaxations of the shaken end members, with the choice of their supercell (60 atoms): 26 s on 4 vCPUs (AMD EPYC).", "icet and the learned potential PET-MAD, search for a special quasirandom structure, and its relaxation to start DFT from (60 atoms): 29 s on 4 vCPUs (AMD EPYC).", "Together these used 4.1 vCPU-hours.", "Of these, the runs added for a random alloy's supercell (methods run: r²SCAN+rVV10, a learned potential) used 4.0 vCPU-hours.", "A calculation may also rest on runs that weren't added for it.", "Its runs, timed or not, include those on its pure end members."]}}